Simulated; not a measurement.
{"formula": "Y3MoC3", "space_group": "Cmcm", "property": "magnetic ground state among collinear orders", "method": {"name": "r²SCAN", "program": "dft", "known_error": "On metals with no moment on V to Ni or in an f shell in our tests, it told rightly whether a magnet has a net moment or is an antiferromagnet in 4 of 7, gave moments to 7 of 18 that have no magnetic order, and made weak magnets' moments several times too large. Its competing phases and elements may have used any of our builds. Put on one zero, their energies agreed within 0.13 meV per atom in nine of ten, but about one magnetic run in fifty ended in another state."}, "notes": ["The moments are spins alone, and a site's is that within a sphere whose radius is about 0.4 of its atom's shortest bond.", "A label such as Y1 counts that element's sites, in the structure's order.", "The polarisation is averaged over about 0.1 eV."], "caution": "Some of these results are doubtful; see the notes after them.", "structure": {"cell": {"a": 8.82, "b": 10.583, "c": 5.161}, "sites": [["Y", "4c", 0, 0.1105, 0.25], ["Y", "8g", 0.2157, 0.3838, 0.25], ["Mo", "4c", 0, 0.6917, 0.25], ["C", "4c", 0, 0.8757, 0.25], ["C", "8g", 0.2056, 0.6198, 0.25]], "relaxed_in": "r²SCAN", "starting_structure": "a calculated one from the Alexandria database"}, "values": {"magnetic_order": "ferromagnetic", "kind_of_order_is_decided_in_this_method": false, "net_moment_μB_per_formula_unit": 0.49, "magnetisation_T": 0.048, "site_moments_μB": {"Y1": 0.05, "Y2": 0.04}, "spin_polarisation_at_fermi_level_percent": 21, "list_of_orders": [{"order": "parallel spins", "energy_meV_per_magnetic_atom": 0}, {"order": "no moments", "energy_meV_per_magnetic_atom": 10.2}]}, "ground_state": {"method": "r²SCAN", "program": "dft", "energy_above_hull_meV_per_atom": 0}, "notes_on_the_results": {"notes": ["By their coarse meshes of k-points, the list's energies can be several meV off.", "The magnetic order is undecided, since a rougher run with opposed spins, which are slight within the atomic spheres, ended near or below parallel spins and wasn't followed up. The values are for the lowest of the other states. DFT often gives a metal weak moments that the real one lacks, so this one's may not be real.", "No state is clearly lower than this one, of those found from seven collinear starts. The list's distances and energies, per Y, are from rougher runs with fewer k-points, on the structure relaxed from parallel spins. With the two compared states relaxed and with the full k-points, the best other state lies 9.2 meV per Y higher. Most of the moment lies outside the spheres of the atoms that count as magnetic, so these energies aren't couplings between those atoms' spins. One rougher run, whose opposed spins are slight within the atomic spheres, ended 2.5 meV per Y above parallel spins, and isn't counted among the other states. So parallel spins may lead by less or not at all."]}}